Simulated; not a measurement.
{"formula": "Zn2SiO4", "space_group": "Pbca", "property": "relaxed structure and formation energy", "method": {"name": "r²SCAN", "program": "dft", "known_error": "On oxides and halides in our tests, it missed measured formation enthalpies by 0.07 eV per atom and volumes by 1% on average. Its competing phases and elements may have used any of our builds. Put on one zero, their energies agreed within 0.13 meV per atom in nine of ten, but about one magnetic run in fifty ended in another state."}, "notes": ["A learned potential took the relaxation's first steps, and DFT finished it. No distortion of lower symmetry was looked for, except any that an order of spins or orbitals brings, so the crystal may be unstable against one.", "The hull is built from a list of measured and predicted phases of these elements, in the same method. Most of those were relaxed by a learned potential and then loosely by DFT, which in a few left the potential's cell as it was.", "A label such as Zn1 counts that element's sites, in the structure's order.", "The measured crystal that matches it was made under high pressure, and may be only metastable at normal pressure.", "The formation energy is relative to hcp Zn, diamond Si and O₂ molecules.", "A real form can lie above another if it is made at high pressure or temperature. DFT can also misrank two forms, as r²SCAN puts rutile above anatase, and hcp Co above bcc.", "The gap in r²SCAN is typically 20 to 30% too narrow, by our tests."], "values": {"formation_energy_eV_per_atom": -2.218, "energy_above_hull_meV_per_atom": 45, "cohesive_energy_eV_per_atom": 4.93, "band_gap_eV": 3.35, "gap_is_direct": false, "least_direct_gap_eV": 3.37, "density_g_per_cm3": 4.59, "volume_Å3_per_atom": 11.51, "magnetic_order": "none", "dimensions_of_bonding": 3, "is_polar": false, "nearest_neighbours_Å": {"Si–O": 1.63, "Zn–O": 1.93}, "neighbours": {"Zn1 and Zn2": "4 O at 1.93 to 2.03 Å [ZnO₄, with angles of 91 to 130°]", "Si": "4 O (2 at 1.63, 1 at 1.64 and 1 at 1.65 Å) [SiO₄ tetrahedron, angles 105 to 112°]", "O1, O2, O3 and O4": "1 Si at 1.63 to 1.65 Å and 2 Zn at 1.93 to 2.03 Å"}, "shortest_distances_of_other_pairs_Å": {"Zn–Zn": 2.81, "Zn–Si": 2.98, "Si–Si": 3.94}, "lowest_mixture_of_other_formulas": [{"formula": "ZnO", "space_group": "P6_3mc", "share_of_atoms": 0.571, "formation_energy_eV_per_atom": -1.636, "structure_is_from": "the Materials Project"}, {"formula": "SiO2", "space_group": "P3_221", "share_of_atoms": 0.429, "formation_energy_eV_per_atom": -3.021, "structure_is_from": "the Materials Project"}], "energy_above_that_mixture_meV_per_atom": 12}, "measured": ["Measured at an unlisted temperature: a = 6.118 Å, b = 10.918 Å and c = 9.673 Å (Liu et al., Physics and Chemistry of Minerals 40, 467, 2013; COD 1544332). That crystal was made under high pressure. The relaxed volume is 0.2% smaller. In the measured cell, the relaxed fractional coordinates put every atom within 0.07 Å of its measured place.", "Measured on Zn2SiO4 (willemite, R-3): band gap 5.4 eV.", "Measured on Zn2SiO4 (willemite, R-3): density 4 g/cm³ (specific gravity of mineral).", "Measured on Zn2SiO4 (willemite, R-3): density 4 g/cm³ (specific gravity).", "Measured on Zn2SiO4 (R-3): formation enthalpy -1636.7 kJ/mol (298 K).", "Measured on Zn2SiO4 (R-3): formation enthalpy -1636.7 kJ/mol, or -2.4233 eV/atom (298 K).", "Measured on Zn2SiO4 (R-3): formation enthalpy -1643 kJ/mol (298 K, Kubaschewski's thermochemical tables).", "Measured on Zn2SiO4 (R-3): volume 12.42 Å³/atom (diffraction).", "Measured on Zn2SiO4 (R-3): volume 12.52 Å³/atom (diffraction).", "Measured on Zn2SiO4 (R-3): volume 12.46 Å³/atom (diffraction)."], "structure": {"cell": {"a": 6.108, "b": 10.905, "c": 9.678}, "sites": [["Zn", "8c", 0.0563, 0.1594, 0.185], ["Zn", "8c", 0.1539, 0.5634, 0.9193], ["Si", "8c", 0.1371, 0.6246, 0.6196], ["O", "8c", 0.0758, 0.1359, 0.9814], ["O", "8c", 0.0971, 0.5132, 0.7301], ["O", "8c", 0.1495, 0.0987, 0.5231], ["O", "8c", 0.1686, 0.7511, 0.2148]], "relaxed_in": "r²SCAN", "before_relaxation": {"source": "a measured one from the Crystallography Open Database", "space_group": "Pbca", "cell": {"a": 6.118, "b": 10.918, "c": 9.673}, "sites": [["Zn", "8c", 0.0602, 0.1607, 0.1849], ["Zn", "8c", 0.153, 0.5647, 0.9183], ["Si", "8c", 0.1368, 0.6223, 0.6204], ["O", "8c", 0.0694, 0.1313, 0.9808], ["O", "8c", 0.0966, 0.5103, 0.7268], ["O", "8c", 0.1527, 0.1015, 0.5248], ["O", "8c", 0.1677, 0.7474, 0.2153]]}}, "notes_on_the_results": {"notes": ["Through its 4 O, Zn1 shares corners with 4 Zn (Zn–O–Zn 114 to 120°) and 4 Si. Through its 4 O, Zn2 shares an edge with 1 Zn, and corners with 2 Zn (Zn–O–Zn 114 to 120°) and 4 Si. Through its 4 O, Si shares corners with 8 Zn.", "The crystal lies 45 meV per atom above another structure of this formula, a measured one (COD 9007627) in space group R-3. That structure has a formation energy of −2.263 eV per atom and 12.4 Å³ per atom, and is listed with 42 atoms in its primitive cell. On its own mesh of k-points, that structure's gap is 3.5 eV in r²SCAN.", "No moments survive from a start with parallel spins.", "The band gap is indirect, from a point near k = (0.43, 0, 0) to Γ. The least direct gap lies at Γ. Here k is in the reciprocal axes of the conventional cell."]}, "run_times": {"relaxation_and_ground_state": ["The learned potential PET-MAD, first guess at the structure, which DFT may not use (56 atoms): 14 s on 4 vCPUs (Intel Xeon).", "r²SCAN single point (56 atoms, 16 k-points, spin-polarised): 35 s on 4 vCPUs (AMD EPYC 9R45).", "r²SCAN single point (56 atoms, 60 k-points): 46 s on 16 vCPUs (Intel Xeon).", "r²SCAN relaxation (56 atoms, 16 k-points, 5 steps): 3.8 min on 4 vCPUs (AMD EPYC 7R43).", "r²SCAN single point with band energies (56 atoms, 16 k-points, bands at 54 k-points): 23 s on 16 vCPUs (AMD EPYC).", "r²SCAN single point with band energies, 2 runs (56 atoms, 16 k-points): 30 s (bands at 15 k-points) and 88 s (bands at 7 k-points) on 4 vCPUs (AMD EPYC).", "Together these used 45 vCPU-minutes."]}}